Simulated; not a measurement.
{"formula": "CuFe3(PO4)4", "space_group": "Pm", "property": "effective masses", "method": {"name": "r²SCAN+U without spin–orbit coupling or phonons, as the bare bands' conductivity masses, averaged over each edge's carriers at 300 K", "program": "The DFT code and BoltzTraP2 26.3.1"}, "notes": ["A carrier's mass is the harmonic mean over directions.", "The distance to the next band is the least at one k-point, among the states within 0.1 eV of the edge.", "The moments are held in their order, which a real crystal may have lost at 300 K. Another order, even of nearly the same energy, can halve or double a heavy mass.", "Values are capped at 50 mₑ. A heavier mass is only rough, and the interpolation's noise can make it far too light.", "These masses can depend strongly on the U, and with the same U two codes differed by a quarter in one of our tests. Real carriers in such a crystal may hop as small polarons, which are left out.", "The remaining notes are on the crystal's structure and ground state.", "r²SCAN binds monovalent Cu in oxides too weakly against divalent Cu and the metal, by about 0.1 eV for each Cu atom in our test against measurement. So it makes Cu₂O unstable against CuO and Cu, though the real one is stable.", "In our tests on oxides, the gap in r²SCAN with a U missed measured ones by 0.5 eV on average, and was about as often too wide as too narrow.", "r²SCAN+U can choose the wrong magnetic order, or give one to a crystal that really has none."], "caution": "Some of these results are doubtful; see the notes after them.", "values": {"electron_mass_mₑ": 1.4, "electron_masses_by_direction_mₑ": {"along b": 0.46, "at 30° from the normal to the bc plane": "over 50", "at 4° from [10−1]": "over 50"}, "electron_density_of_states_mass_mₑ": 4.4, "effective_density_of_conduction_states_at_300_K_per_cm3": 2.3e+20, "distance_to_the_next_conduction_band_of_its_spin_eV": 0.02, "hole_mass_mₑ": 6.0, "hole_masses_by_direction_mₑ": {"along b": 2.5, "along a": 9.7, "normal to the ab plane": "over 50"}, "hole_density_of_states_mass_mₑ": 4.5, "effective_density_of_valence_states_at_300_K_per_cm3": 2.4e+20, "distance_to_the_next_valence_band_of_its_spin_eV": 0.21}, "structure": {"cell": {"a": 4.85, "b": 5.869, "c": 9.883, "beta": 92.54}, "sites": [["Cu", "1a", -0.0053, 0, 0.0025], ["Fe", "1a", 0.3215, 0, 0.5288], ["Fe", "1b", 0.4121, 0.5, 0.0936], ["Fe", "1b", 0.8241, 0.5, 0.5793], ["P", "1a", 0.4637, 0, 0.2045], ["P", "1a", 0.789, 0, 0.7062], ["P", "1b", 0.2559, 0.5, 0.4024], ["P", "1b", 0.9319, 0.5, 0.9061], ["O", "1a", 0.0951, 0, 0.6848], ["O", "1a", 0.1461, 0, 0.1725], ["O", "1a", 0.4927, 0, 0.3591], ["O", "1a", 0.7423, 0, 0.8587], ["O", "1b", 0.1835, 0.5, 0.2526], ["O", "1b", 0.5665, 0.5, 0.4281], ["O", "1b", 0.6283, 0.5, 0.9284], ["O", "1b", 0.9983, 0.5, 0.7576], ["O", "2c", 0.0958, 0.3032, 0.982], ["O", "2c", 0.1169, 0.2975, 0.4783], ["O", "2c", 0.5936, 0.2128, 0.1442], ["O", "2c", 0.632, 0.2015, 0.6338]], "relaxed_in": "r²SCAN+U (U = 2.5 eV on Fe)", "starting_structure": "a calculated one from the Alexandria database"}, "ground_state": {"method": "r²SCAN+U", "program": "dft", "energy_above_hull_meV_per_atom": 33, "magnetic_order": "antiferromagnetic"}, "notes_on_the_results": {"notes": ["Electrons: 0.46 mₑ along b, 65 at 30° from the normal to the bc plane and 150 at 4° from [10−1], with a harmonic mean of 1.37. Their density-of-states mass, with all bands and valleys, is 4.44 mₑ. At the edge's own wavevector, the next band of its spin lies 0.04 eV higher. Among the states within 0.1 eV of the edge, that vertical distance falls to about 0.02 eV.", "Holes: 2.50 mₑ along b, 9.67 along a and over 7200 normal to the ab plane, with a harmonic mean of 5.95. Their density-of-states mass, with all bands and valleys, is 4.51 mₑ. At the edge's own wavevector, the next band of its spin lies 0.35 eV lower. Among the states within 0.1 eV of the edge, that vertical distance falls to about 0.21 eV.", "The gap of these bands, 0.43 eV, is well under HSE06's, 1.43, but HSE06 can overstate the gaps of such compounds, so either may be the nearer.", "The real crystal may be a metal, without these band edges.", "The magnetic cell is twice as large as the crystal's primitive cell. That folds the bands, so the next band can be the same one, brought from another wavevector."], "on_the_method": {"known_error": "We have no test on magnets or on bands as narrow as its holes', whose masses depend strongly on the functional and the U, and whose real carriers often hop as small polarons."}}, "run_times": {"this_property": ["r²SCAN+U single point with band energies, 7 runs (48 atoms, 84 k-points, spin-polarised): from 1.7 min (bands at 32 k-points) to 11 min (bands at 160 k-points) on 16 vCPUs, summing to 38 min.", "BoltzTraP2, band interpolation and Boltzmann transport (48 atoms, 16 bands, 463 irreducible k-points): 9 s on 4 vCPUs (AMD EPYC).", "Together these used 10 vCPU-hours."]}}